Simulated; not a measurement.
{"formula": "Ti3Sn2O10", "space_group": "Cmm2", "property": "large polarons", "method": {"name": "r²SCAN, by Fröhlich's model and Feynman's solution of it, from the band masses, the Born charges and the vibrations at Γ", "program": "dft", "known_error": "In our tests on six simple semiconductors and halides, the electrons' coupling lay within 20% of the value that follows from measurements in five (listed by Devreese, arXiv:cond-mat/0004497) and was half of it in CuCl (whose measured phonon we took from memory), and holes, edges of d or f bands and compounds of Pb, Bi or Po weren't tested."}, "notes": ["The values leave out spin–orbit coupling.", "The remaining notes are on the crystal's structure and ground state.", "The gap in r²SCAN is typically 20 to 30% too narrow, by our tests."], "values": {"electron_frohlich_coupling": null, "electron_polaron_binding_meV": null, "electron_polaron_mass_m_e": null, "hole_frohlich_coupling": null, "hole_polaron_binding_meV": null, "hole_polaron_mass_m_e": null, "mean_longitudinal_polar_phonon_meV": null}, "structure": {"cell": {"a": 6.591, "b": 6.597, "c": 15.296}, "sites": [["Ti", "2a", 0, 0, 0], ["Ti", "2a", 0, 0, 0.192], ["Ti", "2a", 0, 0, 0.3916], ["Ti", "2a", 0, 0, 0.591], ["Ti", "2b", 0, 0.5, 0.0917], ["Ti", "2b", 0, 0.5, 0.6894], ["Sn", "2a", 0, 0, 0.791], ["Sn", "2b", 0, 0.5, 0.2893], ["Sn", "2b", 0, 0.5, 0.4926], ["Sn", "2b", 0, 0.5, 0.8946], ["O", "4d", 0.297, 0, 0.3909], ["O", "4d", 0.2999, 0, 0.1869], ["O", "4d", 0.2999, 0, 0.5951], ["O", "4d", 0.3011, 0, 0.9993], ["O", "4d", 0.3088, 0, 0.7879], ["O", "4e", 0, 0.1876, 0.2906], ["O", "4e", 0, 0.1877, 0.4907], ["O", "4e", 0, 0.1913, 0.8978], ["O", "4e", 0, 0.1941, 0.0935], ["O", "4e", 0, 0.1994, 0.6858]], "relaxed_in": "r²SCAN", "starting_structure": "a calculated one from the Materials Project"}, "ground_state": {"method": "r²SCAN", "program": "dft", "energy_above_hull_meV_per_atom": 36, "magnetic_order": "none"}, "notes_on_the_results": {"notes": ["A vibration at Γ is imaginary, at 73i cm⁻¹, so the crystal would distort. That vibration's kinetic energy is 87% Ti. The model can't be solved with that vibration. ε∞, which doesn't depend on the vibrations, is 5.60."]}, "run_times": {"this_property": ["r²SCAN DFPT Γ-point phonons, permittivity and Born charges with their ground state (30 atoms, 50 k-points, further k-points of its own for the field's response): 3.5 min on 16 vCPUs (AMD EPYC).", "r²SCAN single point with band energies (30 atoms, 32 k-points, bands at 56 k-points): 24 s on 16 vCPUs (AMD EPYC).", "r²SCAN single point with band energies (30 atoms, 32 k-points, bands at 7 k-points): 29 s on 4 vCPUs (AMD EPYC).", "Together these used 65 vCPU-minutes."]}}